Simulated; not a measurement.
{"formula": "C14H16FN5O3", "space_group": "P-1", "property": "orbital make-up of the electronic states", "method": {"name": "r²SCAN+rVV10, with Löwdin's projections of the states", "program": "our DFT code", "known_error": "In our tests on 61 crystals, our DFT code and VASP agreed within 0.05 eV on a centre and 1 point on a share nine times in ten, but another choice of orbitals often changes a share by 10 to 60% of itself, and typically moves a centre by 0.1 eV, or by 0.3 for an early metal's d and 0.7 for a metal's p."}, "notes": ["Our DFT code projects the states on free atoms' orbitals, made orthogonal by Löwdin's method, and our own script averages over energy, so counts and shares are approximate.", "A shell's centre is the mean energy of the middle 80% of its filled states, over all its element's atoms, and its marks are the means around their 10% and 90% points. Its count includes its share of the bonds, so a formally empty shell has one too.", "Energies are from the valence-band top, and states are counted down to −12 eV. A shell may have gaps between its marks, so its centre is a mean and needn't be a level. Weight in a distant band can pull a mark far out, and the centre too.", "The shares of the highest filled and the lowest empty state are means over any states that are degenerate with them. Those within 0.3 eV can differ, since a flatter band nearby can outweigh that state.", "The rest of the states lies in shells that aren't named, such as most elements' outer s, or in no orbital, as between the atoms.", "The remaining notes are on the crystal's structure and ground state.", "In a crystal of molecules, the gap in r²SCAN+rVV10 was typically 35 to 45% narrower than by G₀W₀ in our tests."], "caution": "Some of these results are doubtful; see the notes after them.", "structure": {"cell": {"a": 7.853, "b": 10.095, "c": 10.482, "alpha": 60.92, "beta": 69.55, "gamma": 72.77}, "sites": [["C", "2i", 0.0651, 0.1758, 0.1889], ["C", "2i", 0.0785, 0.2459, 0.2723], ["C", "2i", 0.1383, 0.2454, 0.032], ["C", "2i", 0.1656, 0.3749, 0.204], ["C", "2i", 0.1913, 0.7578, 0.5361], ["C", "2i", 0.1818, 0.3513, 0.4471], ["C", "2i", 0.2162, 0.3755, 0.9621], ["C", "2i", 0.2305, 0.444, 0.0454], ["C", "2i", 0.2505, 0.5752, 0.2142], ["C", "2i", 0.3052, 0.5871, 0.966], ["C", "2i", 0.3022, 0.6545, 0.0607], ["C", "2i", 0.3264, 0.2157, 0.4934], ["C", "2i", 0.3235, 0.357, 0.5091], ["C", "2i", 0.3681, 0.8001, 0.0048], ["H", "2i", 0.0447, 0.3403, 0.5201], ["H", "2i", 0.083, 0.0104, 0.8656], ["H", "2i", 0.0459, 0.9954, 0.6212], ["H", "2i", 0.1265, 0.9166, 0.1635], ["H", "2i", 0.2024, 0.6429, 0.545], ["H", "2i", 0.2474, 0.8353, 0.4202], ["H", "2i", 0.2667, 0.4284, 0.8408], ["H", "2i", 0.2646, 0.7504, 0.6112], ["H", "2i", 0.263, 0.621, 0.2843], ["H", "2i", 0.2805, 0.1152, 0.5922], ["H", "2i", 0.2747, 0.3554, 0.6202], ["H", "2i", 0.4235, 0.8216, 0.794], ["H", "2i", 0.4204, 0.1012, 0.7428], ["H", "2i", 0.4356, 0.1967, 0.4039], ["H", "2i", 0.4328, 0.424, 0.4324], ["H", "2i", 0.4626, -0.0132, 0.1302], ["O", "2i", -0.0001, 0.1798, 0.4243], ["O", "2i", 0.3669, 0.6447, 0.8258], ["O", "2i", 0.3778, 0.8474, 0.0917], ["N", "2i", 0.0084, 0.0566, 0.7878], ["N", "2i", 0.0261, 0.9477, 0.7346], ["N", "2i", 0.1897, 0.4396, 0.2871], ["N", "2i", 0.4161, 0.8785, 0.8546], ["N", "2i", 0.5095, 1.0045, 0.7862], ["F", "2i", 0.1251, 0.1856, 0.9452]], "relaxed_in": "r²SCAN+rVV10", "starting_structure": "a measured one from the Crystallography Open Database"}, "values": {"filled_shells": {"C 2p": {"electrons_per_atom": 2.6, "centre_eV": -5.71, "lower_mark_eV": -10.0, "upper_mark_eV": -1.7}, "H 1s": {"electrons_per_atom": 0.6, "centre_eV": -6.71, "lower_mark_eV": -10.4, "upper_mark_eV": -3.4}, "O 2p": {"electrons_per_atom": 4.5, "centre_eV": -3.81, "lower_mark_eV": -7.8, "upper_mark_eV": -1.0}, "N 2p": {"electrons_per_atom": 3.6, "centre_eV": -5.51, "lower_mark_eV": -9.9, "upper_mark_eV": -0.7}, "F 2p": {"electrons_per_atom": 5.2, "centre_eV": -6.57, "lower_mark_eV": -9.6, "upper_mark_eV": -3.9}}, "shares_within_0.3_eV_of_the_valence_band_top_percent": {"N 2p": 43, "C 2p": 43, "O 2p": 6, "H 1s": 3, "F 2p": 1, "the rest": 4}, "shares_within_0.3_eV_of_the_conduction_band_bottom_percent": {"C 2p": 70, "O 2p": 12, "N 2p": 12, "H 1s": 2, "F 2p": 1, "the rest": 5}, "shares_of_the_highest_filled_state_percent": {"C 2p": 45, "N 2p": 39, "O 2p": 8, "H 1s": 3, "F 2p": 2, "the rest": 3}, "shares_of_the_lowest_empty_state_percent": {"C 2p": 70, "O 2p": 12, "N 2p": 11, "H 1s": 2, "F 2p": 1, "the rest": 5}}, "ground_state": {"method": "r²SCAN+rVV10", "program": "our DFT code", "energy_above_hull_meV_per_atom": 309, "magnetic_order": "none"}, "notes_on_the_results": {"notes": ["What a shell has below the lowest energy that is counted, as in the 2s bands of N, O and F, is left out, so its count can be short. That limit may run through a band here, so the marks and centres of H 1s may depend on it.", "The remaining notes are on the crystal's structure and ground state.", "Its volume ends 7% smaller than in the measured structure from which it began. The calculation leaves out thermal and zero-point expansion."]}, "run_times": {"this_property": ["Our DFT code, r²SCAN+rVV10 single point with density of states (78 atoms, 36 k-points, 392-point k-mesh for the density of states): 4.2 min on 16 vCPUs (AMD EPYC)."]}}